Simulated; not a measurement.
{"material": "LaGa₀.₅Lu₀.₅O₃/Sr₀.₅Pb₀.₅TiO₃ on NdScO₃(001)", "family": "junctions of perovskite oxides", "design": {"substrate": "NdScO3", "face": "001", "first": "LaGa0.5Lu0.5O3", "second": "Sr0.5Pb0.5TiO3"}, "junction": "LaGa₀.₅Lu₀.₅O₃/Sr₀.₅Pb₀.₅TiO₃ on NdScO₃(001)", "structure": "perovskite", "substrate": "NdScO₃", "face": "(001)", "method": {"program": "dft", "version": "0.2.0 for most permittivities and relaxations of superlattices", "settings": "PAW at 520 eV. Each layer is relaxed in r²SCAN as a strained bulk crystal. Its band edges are those of a dielectric-dependent hybrid, which is PBE0 with its share of exact exchange set once to the inverse of the layer's electronic permittivity in r²SCAN. r²SCAN adds the shifts from a finer k-mesh and from spin–orbit coupling. The potentials at the atoms of an r²SCAN superlattice line up the two layers, whose middles are held while the interfaces relax, and the barriers are the mean of its two interfaces'."}, "check_against_measurements": {"summary": "The barrier for holes was compared with five measured junctions (Schafranek et al., 2011; Treske et al., 2015; Baniecki et al., 2017; Kim et al., 2019; Hoffmann et al., 2026), which are too few for a verdict. Two of the five are photoemission values that their authors think 0.3 and 0.4 eV too small, and two more junctions were left out since laboratories disagree. Its mean error was 0.58 eV in a value, more than the measured values' mean size of 0.34 eV, and 0.43 eV in a change between two junctions, which beats predicting no change (0.73 eV) only through one of the five. Two barriers calculated as 1.1 eV were measured as 0.16 and 0.30 eV, and one calculated as −0.54 eV as 0.15 eV. HSE06, which hadn't been chosen beforehand, did better on the same five, with 0.37 eV in a value and 0.16 eV in a change. The barrier for electrons did worse than predicting no change, with a mean error of 1.2 eV on six junctions, whose values were derived from valence offsets and gaps, or from tunnelling fits that their authors call underestimates (Kim et al., 2017 and 2019; Cho et al., 2021). Alloys and the gaps are unchecked.", "properties": {"barrier for holes": {"bar": "missed, with too few cases, an error in a change of 0.43 eV, against a bar of 0.35 and 0.73 for predicting no change, and an error in a value of 0.58 eV, against a bar of 0.17", "least_change_taken_as_resolved": "0.75 eV"}}, "failed": {"barrier for electrons": "an error in a change of 0.83 eV, against a bar of 0.13 and 0.27 for predicting no change"}}, "warnings": "An alloy is one small ordered cell, the interfaces are undoped, and the atoms don't vibrate. Whether a layer could be grown, or would relax its strain, separate or take another structure, is untested. Each bulk layer keeps a centre of inversion, so a ferroelectric is calculated unpolarised. The superlattice's free planes can polarise. In five junctions with a titanate, barring their moves in the plane changed the r²SCAN line-up by up to 0.05 eV. Relaxed in the DFT code's r²SCAN, eleven alloys' lattice constants lay from 0.1% below to 0.8% above the interpolated ones, so an alloy's strains can be out by that much. Two B cations in equal amounts are in rock-salt order, whose gap may be far from a random alloy's. The layers share an AO plane at one interface and a BO₂ plane at the other, and the barriers are the mean of the two. Those planes leave no charge even where the cations' valences differ, so any electron gas is left out.", "definitions": "The barrier for electrons is the second layer's conduction edge less the first's, and that for holes is the first's valence edge less the second's. Of the four methods, the last is the result, and the only one that the check against measurements speaks of. The substrate only sets the lattice in the plane. Strain is positive under tension, against a lattice that in an alloy is interpolated linearly between calculated ones.", "barriers_from_the_first_layer_into_the_second_eV": {"r²SCAN": {"electrons": -2.796, "holes": -0.085}, "HSE06": {"electrons": -3.008, "holes": -0.546}, "dielectric-dependent hybrid": {"electrons": -3.243, "holes": -0.822}, "that hybrid with spin–orbit coupling": {"electrons": -3.261, "holes": -0.712}}, "calculated_alignment": "straddling (type I)", "layers": [{"material": "LaGa₀.₅Lu₀.₅O₃", "is_an_ordered_model_of_an_alloy": true, "strains_along_the_cell_vectors_in_the_plane_percent": [-0.51, -0.51], "principal_strains_in_the_plane_percent": [-0.51, -0.51], "strain_along_the_growth_percent": 0.79, "mean_bonds_A": {"Ga–O": 2.003, "Lu–O": 2.179}, "warning": "The spin–orbit shift of a valence edge with Lu 4f in it is r²SCAN's, and is too large. In LaLuO₃ the DFT code gives 0.21 eV in r²SCAN, and 0.04 eV in the hybrid itself.", "mean_B_O_B_angles_degrees": {"in the plane": 149.9, "across the plane": 149.1}, "electronic_permittivity_r2scan": 4.51, "share_of_exact_exchange": 0.222, "orbitals_of_the_edges_r2scan": {"valence": {"O 2p": 0.791, "Ga 3d": 0.006, "Lu 4f": 0.169, "La 5p": 0.017, "La 5d": 0.011}, "conduction": {"O 2s": 0.018, "O 2p": 0.035, "Ga 4p": 0.017, "Lu 5d": 0.143, "La 5d": 0.229, "La 4f": 0.555}}, "gap_eV": {"r²SCAN": 4.752, "HSE06": 6.256, "dielectric-dependent hybrid": 6.726, "that hybrid with spin–orbit coupling": 6.605}, "structure_before_relaxing_A": {"symbols": ["O", "O", "O", "O", "O", "O", "O", "O", "O", "O", "O", "O", "Ga", "Lu", "Lu", "Ga", "La", "La", "La", "La"], "cell": [[5.683, 0.0, 0.0], [0.0, 5.683, 0.0], [0.0, 0.0, 8.102708]], "positions": [[1.278675, 1.562825, -0.202567], [4.120175, 1.278675, 0.202567], [1.562825, 4.404325, -0.202567], [4.404325, 4.120175, 0.202567], [0.28415, 0.0, 2.025677], [2.55735, 2.8415, 2.025677], [1.278675, 1.562825, 4.253921], [4.120175, 1.278675, 3.848786], [1.562825, 4.404325, 4.253921], [4.404325, 4.120175, 3.848786], [-0.28415, 0.0, 6.077031], [3.12565, 2.8415, 6.077031], [0.0, 0.0, 0.0], [2.8415, 2.8415, 0.0], [0.0, 0.0, 4.051354], [2.8415, 2.8415, 4.051354], [2.8415, 0.0, 2.025677], [0.0, 2.8415, 2.025677], [2.8415, 0.0, 6.077031], [0.0, 2.8415, 6.077031]]}, "structure_after_relaxing_A": {"symbols": ["O", "O", "O", "O", "O", "O", "O", "O", "O", "O", "O", "O", "Ga", "Lu", "Lu", "Ga", "La", "La", "La", "La"], "cell": [[5.683, 0.0, 0.0], [0.0, 5.683, 0.0], [0.098171, 0.0, 8.141675]], "positions": [[1.198375, 1.609717, 7.725578], [4.105245, 1.12308, 0.419896], [1.675926, 4.55992, 7.721778], [4.582796, 4.073283, 0.416096], [0.565794, 0.149273, 1.948583], [2.324791, 2.990773, 2.122254], [1.31283, 1.71842, 4.490733], [3.99079, 1.231783, 3.654741], [1.790381, 4.451217, 4.486934], [4.468341, 3.96458, 3.650941], [5.215377, -0.149273, 6.193091], [3.45638, 2.692227, 6.019421], [0.0, 0.0, 0.0], [2.8415, 2.8415, 0.0], [0.049085, 0.0, 4.070837], [2.890585, 2.8415, 4.070837], [2.927838, -0.219006, 2.054393], [-0.037253, 2.622494, 2.016444], [2.853332, 0.219006, 6.087282], [0.135424, 3.060506, 6.12523]]}}, {"material": "Sr₀.₅Pb₀.₅TiO₃", "is_an_ordered_model_of_an_alloy": true, "strains_along_the_cell_vectors_in_the_plane_percent": [2.51, 2.51], "principal_strains_in_the_plane_percent": [2.51, 2.51], "strain_along_the_growth_percent": -1.72, "mean_bonds_A": {"Ti–O": 1.986}, "mean_B_O_B_angles_degrees": {"in the plane": 173.3, "across the plane": 170.8}, "electronic_permittivity_r2scan": 6.57, "share_of_exact_exchange": 0.152, "orbitals_of_the_edges_r2scan": {"valence": {"O 2p": 0.753, "Pb 6s": 0.242}, "conduction": {"O 2p": 0.007, "Ti 3d": 0.992}}, "gap_eV": {"r²SCAN": 1.871, "HSE06": 2.701, "dielectric-dependent hybrid": 2.66, "that hybrid with spin–orbit coupling": 2.633}, "structure_before_relaxing_A": {"symbols": ["O", "O", "O", "O", "O", "O", "O", "O", "O", "O", "O", "O", "Ti", "Ti", "Ti", "Ti", "Sr", "Pb", "Sr", "Pb"], "cell": [[5.683, 0.0, 0.0], [0.0, 5.683, 0.0], [0.0, 0.0, 7.724376]], "positions": [[1.278675, 1.562825, -0.193119], [4.120175, 1.278675, 0.193119], [1.562825, 4.404325, -0.193119], [4.404325, 4.120175, 0.193119], [0.284136, 0.0, 1.931094], [2.557364, 2.8415, 1.931094], [1.278675, 1.562825, 4.055307], [4.120175, 1.278675, 3.669069], [1.562825, 4.404325, 4.055307], [4.404325, 4.120175, 3.669069], [-0.284136, 0.0, 5.793282], [3.125636, 2.8415, 5.793282], [0.0, 0.0, 0.0], [2.8415, 2.8415, 0.0], [0.0, 0.0, 3.862188], [2.8415, 2.8415, 3.862188], [2.8415, 0.0, 1.931094], [0.0, 2.8415, 1.931094], [2.8415, 0.0, 5.793282], [0.0, 2.8415, 5.793282]]}, "structure_after_relaxing_A": {"symbols": ["O", "O", "O", "O", "O", "O", "O", "O", "O", "O", "O", "O", "Ti", "Ti", "Ti", "Ti", "Sr", "Pb", "Sr", "Pb"], "cell": [[5.683, 0.0, 0.0], [0.0, 5.683, 0.0], [0.0, 0.0, 7.705127]], "positions": [[1.436158, 1.405257, 7.587771], [4.245815, 1.404155, 0.113276], [1.437185, 4.278845, 7.591851], [4.246842, 4.277743, 0.117356], [0.165984, 0.002769, 1.926282], [2.697687, 2.838636, 1.926282], [1.436158, 1.405257, 3.969919], [4.245815, 1.404155, 3.739288], [1.437185, 4.278845, 3.965839], [4.246842, 4.277743, 3.735208], [5.517016, -0.002769, 5.778845], [2.985313, 2.844364, 5.778845], [-0.0, -0.0, 0.0], [2.8415, 2.8415, 0.0], [-0.0, -0.0, 3.852563], [2.8415, 2.8415, 3.852563], [2.821055, 0.000927, 1.926282], [-0.058293, 2.842688, 1.926282], [2.861945, -0.000927, 5.778845], [0.058293, 2.840312, 5.778845]]}}], "superlattice": {"thicknesses_A": {"LaGa₀.₅Lu₀.₅O₃": 22.4, "Sr₀.₅Pb₀.₅TiO₃": 25.0}, "atoms_held": [1, 3, 6, 8, 11, 14, 17, 20, 23, 26, 29, 31, 34, 36, 39, 42, 45, 48, 51, 53, 56, 59, 63, 66, 70, 73, 76, 79, 82, 85, 89, 92, 95, 98, 102, 105, 108, 111, 115, 118], "structure_before_relaxing_A": {"symbols": ["O", "O", "O", "O", "O", "O", "O", "O", "O", "O", "O", "O", "O", "O", "O", "O", "O", "O", "O", "O", "O", "O", "O", "O", "O", "O", "O", "O", "O", "O", "O", "O", "O", "Ga", "Ga", "Ga", "Lu", "Lu", "Lu", "Lu", "Lu", "Ga", "Ga", "Ga", "La", "La", "La", "La", "La", "La", "La", "La", "La", "La", "La", "O", "O", "O", "O", "O", "O", "O", "O", "O", "O", "O", "O", "O", "O", "O", "O", "O", "O", "O", "O", "O", "O", "O", "O", "O", "O", "O", "O", "O", "O", "O", "O", "O", "O", "O", "O", "O", "O", "O", "Ti", "Ti", "Ti", "Ti", "Ti", "Ti", "Ti", "Ti", "Ti", "Ti", "Ti", "Ti", "Ti", "Sr", "Sr", "Sr", "Pb", "Pb", "Pb", "Sr", "Sr", "Sr", "Sr", "Pb", "Pb", "Pb"], "cell": [[5.683, 0.0, 0.0], [0.0, 5.683, 0.0], [0.26997, 0.0, 47.431269]], "positions": [[1.370174, 1.609717, 47.015172], [1.198375, 1.609717, 7.725578], [1.296546, 1.609717, 15.867253], [4.203416, 1.12308, 8.561571], [4.301587, 1.12308, 16.703246], [1.847725, 4.55992, 47.011372], [1.675926, 4.55992, 7.721778], [1.774097, 4.55992, 15.863453], [4.680967, 4.073283, 8.557771], [4.779138, 4.073283, 16.699446], [0.565794, 0.149273, 1.948583], [0.663965, 0.149273, 10.090258], [0.762136, 0.149273, 18.231933], [2.324791, 2.990773, 2.122254], [2.422962, 2.990773, 10.263929], [2.521133, 2.990773, 18.405604], [1.31283, 1.71842, 4.490733], [1.411001, 1.71842, 12.632408], [1.509172, 1.71842, 20.774083], [3.99079, 1.231783, 3.654741], [4.088961, 1.231783, 11.796416], [4.187132, 1.231783, 19.938091], [1.790381, 4.451217, 4.486934], [1.888552, 4.451217, 12.628609], [1.986723, 4.451217, 20.770284], [4.468341, 3.96458, 3.650941], [4.566512, 3.96458, 11.792616], [4.664683, 3.96458, 19.934291], [5.215377, 5.533727, 6.193091], [5.313548, 5.533727, 14.334766], [3.45638, 2.692227, 6.019421], [3.554551, 2.692227, 14.161096], [3.652722, 2.692227, 22.302771], [0.0, 0.0, 0.0], [0.098171, 0.0, 8.141675], [0.196342, 0.0, 16.28335], [2.939671, 2.8415, 8.141675], [3.037842, 2.8415, 16.28335], [0.049085, 0.0, 4.070837], [0.147256, 0.0, 12.212512], [0.245427, 0.0, 20.354187], [2.890585, 2.8415, 4.070837], [2.988756, 2.8415, 12.212512], [3.086927, 2.8415, 20.354187], [2.927838, 5.463994, 2.054393], [3.026009, 5.463994, 10.196068], [3.12418, 5.463994, 18.337743], [5.645747, 2.622494, 2.016444], [0.060918, 2.622494, 10.158119], [0.159089, 2.622494, 18.299794], [2.853332, 0.219006, 6.087282], [2.951503, 0.219006, 14.228957], [0.135424, 3.060506, 6.12523], [0.233595, 3.060506, 14.266905], [0.331766, 3.060506, 22.40858], [1.706128, 1.405257, 24.198532], [1.706128, 1.405257, 31.903659], [1.706128, 1.405257, 39.608786], [4.515785, 1.404155, 24.429164], [4.515785, 1.404155, 32.134291], [4.515785, 1.404155, 39.839418], [4.245815, 1.404155, 0.113276], [1.707155, 4.278845, 24.202612], [1.707155, 4.278845, 31.907739], [1.707155, 4.278845, 39.612866], [4.516812, 4.277743, 24.433244], [4.516812, 4.277743, 32.138371], [4.516812, 4.277743, 39.843498], [4.246842, 4.277743, 0.117356], [0.435954, 0.002769, 26.24217], [0.435954, 0.002769, 33.947297], [0.435954, 0.002769, 41.652424], [2.967657, 2.838636, 26.24217], [2.967657, 2.838636, 33.947297], [2.967657, 2.838636, 41.652424], [1.706128, 1.405257, 28.285807], [1.706128, 1.405257, 35.990934], [1.706128, 1.405257, 43.696061], [4.515785, 1.404155, 28.055176], [4.515785, 1.404155, 35.760303], [4.515785, 1.404155, 43.46543], [1.707155, 4.278845, 28.281727], [1.707155, 4.278845, 35.986854], [1.707155, 4.278845, 43.691981], [4.516812, 4.277743, 28.051096], [4.516812, 4.277743, 35.756223], [4.516812, 4.277743, 43.46135], [5.786986, 5.680231, 22.389606], [5.786986, 5.680231, 30.094733], [5.786986, 5.680231, 37.79986], [5.786986, 5.680231, 45.504987], [3.255283, 2.844364, 30.094733], [3.255283, 2.844364, 37.79986], [3.255283, 2.844364, 45.504987], [0.26997, 0.0, 24.315888], [0.26997, 0.0, 32.021015], [0.26997, 0.0, 39.726142], [3.11147, 2.8415, 24.315888], [3.11147, 2.8415, 32.021015], [3.11147, 2.8415, 39.726142], [2.8415, 2.8415, 0.0], [0.26997, 0.0, 28.168451], [0.26997, 0.0, 35.873578], [0.26997, 0.0, 43.578705], [3.11147, 2.8415, 28.168451], [3.11147, 2.8415, 35.873578], [3.11147, 2.8415, 43.578705], [3.091025, 0.000927, 26.24217], [3.091025, 0.000927, 33.947297], [3.091025, 0.000927, 41.652424], [0.211677, 2.842688, 26.24217], [0.211677, 2.842688, 33.947297], [5.894677, 2.842688, 41.652424], [3.131915, 5.682073, 22.389606], [3.131915, 5.682073, 30.094733], [3.131915, 5.682073, 37.79986], [3.131915, 5.682073, 45.504987], [0.328263, 2.840312, 30.094733], [0.328263, 2.840312, 37.79986], [0.328263, 2.840312, 45.504987]]}, "structure_after_relaxing_A": {"symbols": ["O", "O", "O", "O", "O", "O", "O", "O", "O", "O", "O", "O", "O", "O", "O", "O", "O", "O", "O", "O", "O", "O", "O", "O", "O", "O", "O", "O", "O", "O", "O", "O", "O", "Ga", "Ga", "Ga", "Lu", "Lu", "Lu", "Lu", "Lu", "Ga", "Ga", "Ga", "La", "La", "La", "La", "La", "La", "La", "La", "La", "La", "La", "O", "O", "O", "O", "O", "O", "O", "O", "O", "O", "O", "O", "O", "O", "O", "O", "O", "O", "O", "O", "O", "O", "O", "O", "O", "O", "O", "O", "O", "O", "O", "O", "O", "O", "O", "O", "O", "O", "O", "Ti", "Ti", "Ti", "Ti", "Ti", "Ti", "Ti", "Ti", "Ti", "Ti", "Ti", "Ti", "Ti", "Sr", "Sr", "Sr", "Pb", "Pb", "Pb", "Sr", "Sr", "Sr", "Sr", "Pb", "Pb", "Pb"], "cell": [[5.683, 0.0, 0.0], [0.0, 5.683, 0.0], [0.26997, 0.0, 47.431269]], "positions": [[1.720991, 1.470176, 47.321912], [1.198375, 1.609717, 7.725578], [1.293546, 1.612706, 15.859734], [4.203416, 1.12308, 8.561571], [4.297916, 1.123925, 16.714744], [1.802205, 4.289269, 47.357439], [1.675926, 4.55992, 7.721778], [1.77147, 4.563754, 15.86309], [4.680967, 4.073283, 8.557771], [4.776869, 4.079558, 16.716122], [0.442443, 0.099687, 1.944079], [0.663965, 0.149273, 10.090258], [0.752924, 0.158686, 18.225449], [2.428432, 2.924306, 2.030666], [2.422962, 2.990773, 10.263929], [2.530564, 2.97305, 18.386738], [1.290619, 1.749691, 4.433246], [1.411001, 1.71842, 12.632408], [1.438115, 1.758156, 20.73351], [3.948737, 1.206597, 3.664271], [4.088961, 1.231783, 11.796416], [4.16218, 1.247057, 19.998962], [1.809537, 4.469225, 4.396684], [1.888552, 4.451217, 12.628609], [1.936674, 4.41478, 20.681134], [4.492576, 3.937994, 3.634698], [4.566512, 3.96458, 11.792616], [4.650773, 3.948802, 20.008398], [5.214773, 5.53016, 6.181861], [5.313548, 5.533727, 14.334766], [3.444407, 2.6978, 6.007966], [3.554551, 2.692227, 14.161096], [3.514451, 2.786323, 22.407304], [0.050292, -0.102416, 0.056236], [0.098171, 0.0, 8.141675], [0.191099, 0.006251, 16.282523], [2.939671, 2.8415, 8.141675], [3.038325, 2.843872, 16.281627], [0.022237, 0.019597, 4.056856], [0.147256, 0.0, 12.212512], [0.254751, -0.003755, 20.331779], [2.910584, 2.842203, 4.044088], [2.988756, 2.8415, 12.212512], [3.030559, 2.842268, 20.337443], [2.884246, 5.517898, 1.981129], [3.026009, 5.463994, 10.196068], [3.11482, 5.470463, 18.360032], [5.662366, 2.718486, 1.936565], [0.060918, 2.622494, 10.158119], [0.156514, 2.635803, 18.32392], [2.84472, 0.219462, 6.060173], [2.951503, 0.219006, 14.228957], [0.1325, 3.06244, 6.107648], [0.233595, 3.060506, 14.266905], [0.296642, 3.033098, 22.36235], [1.581287, 1.447078, 24.04913], [1.706128, 1.405257, 31.903659], [1.692907, 1.498176, 39.635688], [4.481743, 1.339066, 24.462819], [4.515785, 1.404155, 32.134291], [4.467653, 1.427867, 39.868853], [4.199663, 1.408225, 0.376438], [1.757292, 4.246924, 24.083689], [1.707155, 4.278845, 31.907739], [1.71628, 4.366602, 39.629948], [4.541025, 4.188027, 24.527357], [4.516812, 4.277743, 32.138371], [4.543106, 4.315172, 39.842342], [4.317653, 4.222126, 0.396102], [0.49978, -0.11669, 26.236898], [0.435954, 0.002769, 33.947297], [0.445034, 0.116745, 41.696071], [2.90183, 2.762604, 26.233947], [2.967657, 2.838636, 33.947297], [2.956649, 2.903508, 41.688992], [1.714403, 1.32039, 28.300207], [1.706128, 1.405257, 35.990934], [1.733129, 1.47626, 43.768055], [4.536117, 1.354381, 28.062702], [4.515785, 1.404155, 35.760303], [4.504078, 1.458148, 43.487594], [1.698966, 4.195265, 28.293537], [1.707155, 4.278845, 35.986854], [1.708208, 4.345864, 43.755148], [4.468566, 4.241838, 28.008856], [4.516812, 4.277743, 35.756223], [4.519747, 4.33716, 43.523373], [5.592112, 5.524093, 22.473025], [5.776621, 5.576644, 30.088807], [5.786986, 5.680231, 37.79986], [5.731108, 5.800503, 45.575611], [3.267186, 2.82532, 30.097215], [3.255283, 2.844364, 37.79986], [3.353547, 2.866467, 45.573043], [0.217248, 0.191294, 24.308896], [0.26997, 0.0, 32.021015], [0.269451, -0.169272, 39.745542], [3.147112, 2.991966, 24.270264], [3.11147, 2.8415, 32.021015], [3.126505, 2.71295, 39.757044], [2.79041, 2.783998, 0.063473], [0.278122, 0.184042, 28.169858], [0.26997, 0.0, 35.873578], [0.266964, -0.204086, 43.657975], [3.113172, 2.966916, 28.143305], [3.11147, 2.8415, 35.873578], [3.140851, 2.710698, 43.630537], [3.086914, 0.121325, 26.256791], [3.091025, 0.000927, 33.947297], [3.096514, -0.138393, 41.688097], [0.282962, 3.108625, 26.28963], [0.211677, 2.842688, 33.947297], [5.983069, 2.544719, 41.679157], [3.069218, 5.865498, 22.338455], [3.136956, 5.748895, 30.109556], [3.131915, 5.682073, 37.79986], [3.139078, 5.57816, 45.564482], [0.308334, 3.009802, 30.128472], [0.328263, 2.840312, 37.79986], [0.293107, 2.577765, 45.538576]]}}, "run_times": ["r²SCAN relaxation of a strained layer in the DFT code, 4 runs (20 atoms): 25 to 172 s each on 16 vCPUs (AMD EPYC, Intel Xeon).", "r²SCAN bands and permittivity of a strained layer in the DFT code, 2 runs (20 atoms): 80 to 81 s each on 16 vCPUs (AMD EPYC).", "r²SCAN, HSE06, dielectric-dependent hybrid and spin–orbit levels of a strained layer in the DFT code, 2 runs (20 atoms): 145 to 169 s each on 16 vCPUs (AMD EPYC).", "r²SCAN relaxation of the superlattice (120 atoms): 409 s on 16 vCPUs (Intel Xeon)."]}